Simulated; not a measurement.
{"formula": "RbPbIrCl6", "space_group": "P-31c", "property": "Mössbauer parameters", "of": {"nucleus": "193Ir"}, "method": {"name": "r²SCAN+rVV10", "program": "dft", "known_error": "These runs use's own PAW data, which differ from the ground state's."}, "notes": ["Spin–orbit coupling is left out, which can move the gradients at and beside Pb and Ir. In our tests it moved some heavy elements' by next to nothing, and Bi's in Bi₂Se₃ by over half.", "The remaining notes are on the crystal's structure and ground state.", "In our tests on compounds of Rh, Ir, Pd, Pt or Au with oxygen or a halogen, the gap in r²SCAN+rVV10 was typically 30 to 50% narrower than HSE06's, which may itself be too wide.", "With spin–orbit coupling a gap in r²SCAN+rVV10 is usually too narrow, so it needn't be nearer the real one than the gap without."], "structure": {"cell": {"a": 7.016, "c": 12.903}, "sites": [["Rb", "2b", 0, 0, 0], ["Pb", "2c", "1/3", "2/3", 0.25], ["Ir", "2d", "2/3", "1/3", 0.25], ["Cl", "12i", 0.0581, 0.3991, 0.6423]], "relaxed_in": "r²SCAN+rVV10", "starting_structure": "a calculated one from the Alexandria database"}, "values": {"sites": {"Ir": {"isomer_shift_mm_per_s": -2.03, "quadrupole_splitting_mm_per_s": 0.23, "Vzz_1e21_V_per_m2": 1.47, "asymmetry": 0, "Vzz_axis": "along c"}}}, "ground_state": {"method": "r²SCAN+rVV10", "program": "dft", "energy_above_hull_meV_per_atom": 75, "magnetic_order": "none"}, "notes_on_the_results": {"notes": ["The parameters are for atoms at rest. Velocities are for the γ ray of 73 keV. The splitting has the sign of eQVzz, for the ground level's tabulated quadrupole moment Q of +751 mb (Stone, IAEA, INDC(NDS)-0833, 2021).", "By Löwdin's projections in the DFT code, Ir's d orbitals hold 7.64 electrons, and dxy + dx²−y² − (dxz + dyz)/2 − dz² is +0.04, with z along the axis of Vzz. These counts move charge from anions to cations, so they compare only between sites with like neighbours, and to about 0.03 electron. A positive imbalance makes Vzz more positive, but uneven p orbitals, which aren't counted, often outweigh it.", "The isomer shift is against Ir metal, from the density at the nucleus by a straight line that is fitted to the measured shifts of 7 sites. So few sites make the known error itself unsure, and five of them are complex ions, which we calculated in salts of our own choice."]}, "run_times": {"this_property": ["r²SCAN+rVV10 single point with electric field gradients (18 atoms, 75 k-points): 28 s on 4 vCPUs (Intel Xeon).", "r²SCAN+rVV10 single point (18 atoms, 75 k-points): 23 s on 4 vCPUs (AMD EPYC).", "Together these used 3.4 vCPU-minutes."]}}